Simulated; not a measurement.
{"formula": "Yb3Pt3TlPb2", "space_group": "Amm2", "property": "core-level shift in X-ray photoemission", "of": {"line": "Yb 4d", "reference": "fcc ytterbium, in space group 225"}, "method": {"name": "r²SCAN without spin–orbit coupling, with a core electron lifted to the Fermi level on one atom in a supercell of 72 atoms, and the valence electrons relaxed (ΔSCF). Our own script subtracts the reference crystal's result", "program": "VASP 6.6.1", "known_error": "We have set no line of Yb against a measurement, and it may miss by more than other elements' did. In our tests on 43 lines of metals it missed the measured shifts by 0.3 eV on average, and Pd's and Pt's in intermetallics were about 0.6 too high."}, "notes": ["A real line of Yb is often split, since a hole can change the filling of the f shell or couple to it, and this gives only one energy for it.", "The sites of Yb are numbered as the structure lists them, and a value without a site is the mean over its atoms.", "A positive shift is a higher binding energy than the reference's. The initial-state part is from the level's depth in the ground state, and the screening part is positive where the hole is screened less well than in the reference. Satellites, vibrations and surfaces are left out.", "The level's depth is from the crystal's own cell, and the screening part from two runs of the supercell with the same settings, with the hole and without. There the hole's atom is a species of its own, and the others may have softer PAW files.", "The reference was calculated at its structure as relaxed in r²SCAN.", "The remaining notes are on the crystal's structure and ground state.", "r²SCAN binds trivalent Yb too weakly, by about 0.6 eV for each Yb atom beyond its usual error, and divalent YbCl₂ by 0.4, in our tests against measurement. It also puts Yb's filled 4f levels too high, which narrows the gap of a compound of divalent Yb or closes it."], "caution": "The crystal's structure or ground state is in some doubt; see the notes after the results.", "structure": {"cell": {"a": 3.923, "b": 13.38, "c": 7.733}, "sites": [["Yb", "2a", 0, 0, 0], ["Yb", "4d", 0, 0.1997, 0.39], ["Pt", "2a", 0, 0, 0.5946], ["Pt", "4e", 0.5, 0.1676, 0.092], ["Tl", "2b", 0.5, 0, 0.3248], ["Pb", "4e", 0.5, 0.1325, 0.7259]], "relaxed_in": "r²SCAN", "starting_structure": "a calculated one from the Open Quantum Materials Database"}, "values": {"binding_energy_shift_eV": 0.45, "initial_state_part_eV": 0.05, "screening_part_eV": 0.39, "binding_energy_shift_by_site_eV": {"Yb1": 0.46, "Yb2": 0.44}, "initial_state_part_by_site_eV": {"Yb1": 0.07, "Yb2": 0.04}, "screening_part_by_site_eV": {"Yb1": 0.38, "Yb2": 0.4}, "counted_from": "the Fermi level", "reference_counted_from": "the Fermi level"}, "ground_state": {"method": "r²SCAN", "program": "our DFT code", "energy_above_hull_meV_per_atom": 1, "magnetic_order": "none"}, "notes_on_the_results": {"notes": ["Only the shift is given, since we have no measured line of the reference to set a scale.", "The f states of Yb are treated as ordinary bands, without spin–orbit coupling or a correction for their correlation. If they lie at the Fermi level, both the hole's screening and the energy, which is counted from there, are less sure than usual. This treatment puts Yb's 4f level so high that some semiconductors with Yb come out as metals. For the hole's screening alone, Yb is taken as divalent, with its 4f electrons held in the core.", "The remaining notes are on the crystal's structure and ground state.", "Spin–orbit coupling takes the ground state's density of states at the Fermi level from 0.91 to 1.94 per eV per atom. So large a change may come from a sharp peak, and is then unreliable."]}, "run_times": {"this_property": ["VASP, r²SCAN ground state with its core levels, 2 runs: 32 s (1 atom, 18×18×18 k-mesh) and 72 min (9 atoms, 480 k-points) on 16 vCPUs (AMD EPYC).", "VASP, r²SCAN ΔSCF core-level binding energy from a ground state and a core-hole run, 3 runs: from 4.0 min (27 atoms, 3×3×3 k-mesh) to 26 min (72 atoms, 16 k-points) on 16 vCPUs (AMD EPYC), summing to 49 min.", "Together these used 33 vCPU-hours.", "Its runs, timed or not, include those on its reference."]}}